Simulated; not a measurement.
{"material": "Mo₃Si on diamond(001)", "family": "contacts to diamond", "design": {"semiconductor": "diamond", "face": "(001)", "contact": "Mo3Si", "termination": null}, "name": "Mo₃Si on diamond(001)", "semiconductor": "diamond", "semiconductor_face": "(001)", "contact": "Mo3Si", "contact_structure": "A15", "contact_space_group": "Pm-3n", "spin": "none, so any magnetic order is left out", "terminating_element": null, "segregated_element": null, "method": "Periodic cells of alternating semiconductor and contact, each with two interfaces and its own orientation of the contact, which takes the strain. The learned potential PET-MAD chose each cell's endings and arrangement. Our DFT code then relaxed all but the semiconductor's middle in r²SCAN (PAW, 480 eV). A barrier joins r²SCAN's Fermi level to the bulk's HSE06 band edges through the electrostatic potential in that middle, with spin–orbit coupling in the valence edge. It and the interface energy are means of the cell's two interfaces. The interface energy is against the bulk semiconductor and the strained contact, whose strain energy is the learned potential's, at the chemical potentials given, which are in the middle of any range that is left free, and against the pure element for any added atoms. That with no reservoir has each cell at the potentials that favour it least, of those that the two crystals allow. A relaxation has settled once its forces are under 0.12 eV/Å and the next step promises under 0.03 eV, or once they are under 0.35 eV/Å and two steps have gained under 0.03 eV.", "check_against_measurements": {"summary": "This method failed its comparison with measurements on such contacts. Against published hole barriers of 38 contacts on bare or terminated diamond, it was 0.62 eV off (root mean square), and 0.31 eV too high on average. The difference between two contacts or terminations was 0.66 eV off, which ties with the 0.67 eV of predicting none. Compounds and interface energies are unchecked. That comparison came before terminated faces were made to keep their order, and a rerun of most of those cases was no better. The calculated gap is 5.30 eV, against a measured 5.47 (as quoted by Baumann and Nemanich, Journal of Applied Physics 83, 2072, 1998). So these values are this method's, and aren't known to be a real contact's.", "properties": {}}, "notes": ["with one cell, the barrier is that of the arrangement found, and another search could give a different one", "every interface is clean and at 0 K; the search lets the outer 3 to 4 Å of each crystal mix, which for a reactive metal can take up most or all of the contact, as that may be only 11 Å thick", "the search is short and can miss the lowest arrangement, and the barriers have no image lowering or band bending", "the k-mesh is shifted to leave out the zone's centre, so states at a band's very edge aren't sampled; a negative barrier means that the Fermi level lies in the band, and its size is rough", "VASP supplied the band edges' small steps from the k-mesh to the true extrema, and the spin–orbit shift"], "electron_barrier_eV": 4.42, "hole_barrier_eV": 0.88, "hse06_band_gap_eV": 5.3, "interface_energy_J_per_m2": 4.46, "interface_energy_with_no_reservoir_J_per_m2": 4.53, "values_are": "means over the cells", "cells_without_a_result": 0, "barrier_standard_error_eV": 0.14, "barrier_standard_error_is": "from the 0.14 eV by which such a contact's cells usually scatter", "chemical_potentials_against_the_elements_eV": {"C": 0.0, "Mo": -0.22, "Si": -0.66}, "cells": [{"contact_face": "(100)", "contact_strains_percent": [3.1, 3.1], "area_angstrom2": 25.4, "formula": "C88Mo20Si7", "electron_barrier_eV": 4.42, "hole_barrier_eV": 0.88, "interface_energy_J_per_m2": 4.46, "k_mesh": [6, 6, 1], "largest_force_eV_per_angstrom": 0.274, "relaxation_settled": true, "thickest_mixed_layer_angstrom": 0.0, "contact_atoms": 27, "contact_atoms_over_3.6_angstrom_from_the_semiconductors": 19, "structure_from_the_learned_potential": {"lattice_angstrom": [[5.035, 0.0, 0.0], [0.0, 5.035, 0.0], [-1.269, -2.443, 36.256]], "species": ["Si", "Mo", "Mo", "Mo", "Mo", "Mo", "Si", "C", "C", "C", "C", "C", "C", "C", "C", "C", "C", "C", "C", "C", "C", "C", "C", "C", "C", "C", "C", "C", "C", "C", "C", "C", "C", "C", "C", "C", "C", "C", "C", "C", "C", "C", "C", "C", "C", "C", "C", "C", "C", "C", "C", "C", "C", "C", "C", "C", "C", "C", "C", "C", "C", "C", "C", "C", "C", "C", "C", "C", "C", "C", "C", "C", "C", "C", "C", "C", "C", "C", "C", "C", "C", "C", "C", "C", "C", "C", "C", "C", "C", "C", "C", "C", "C", "C", "C", "Si", "Mo", "Mo", "Mo", "Mo", "Mo", "Si", "Mo", "Mo", "Mo", "Si", "Mo", "Si", "Mo", "Mo", "Mo", "Mo", "Mo", "Si", "Mo"], "cartesian_positions_angstrom": [[5.039, 1.241, -13.851], [3.783, 3.739, -13.819], [1.261, 3.738, -13.819], [2.526, 1.214, -12.229], [5.048, 4.997, -11.596], [5.043, 2.491, -11.523], [2.527, 3.636, -11.481], [5.038, 1.161, -9.767], [2.528, 0.805, -9.768], [5.046, 3.872, -9.759], [2.525, 4.205, -9.697], [3.783, 1.198, -8.938], [1.264, 1.194, -8.942], [3.795, 3.835, -8.9], [1.259, 3.832, -8.9], [3.762, 2.51, -8.055], [1.287, 2.512, -8.056], [3.806, 0.004, -7.943], [1.238, 0.0, -7.948], [5.041, 2.508, -7.152], [2.525, 2.507, -7.139], [2.519, 5.037, -7.096], [5.042, 0.008, -7.073], [0.005, 3.766, -6.228], [2.516, 3.768, -6.231], [5.042, 1.268, -6.217], [2.518, 1.259, -6.224], [3.778, 3.766, -5.343], [1.261, 3.764, -5.335], [1.264, 1.267, -5.332], [3.778, 1.267, -5.337], [3.78, 5.032, -4.453], [1.255, 5.034, -4.454], [1.266, 2.515, -4.445], [3.769, 2.518, -4.447], [2.518, 2.518, -3.561], [2.518, 0.0, -3.561], [0.0, 2.518, -3.561], [0.0, 0.0, -3.561], [2.518, 3.777, -2.67], [2.518, 1.259, -2.67], [0.0, 3.777, -2.67], [0.0, 1.259, -2.67], [3.777, 1.259, -1.78], [3.777, 3.777, -1.78], [1.259, 1.259, -1.78], [1.259, 3.777, -1.78], [3.777, 2.518, -0.89], [3.777, 5.036, -0.89], [1.259, 2.518, -0.89], [1.259, 5.036, -0.89], [0.0, 0.0, 0.0], [0.0, 2.518, 0.0], [2.518, 0.0, 0.0], [2.518, 2.518, 0.0], [0.0, 1.259, 0.89], [0.0, 3.777, 0.89], [2.518, 1.259, 0.89], [2.518, 3.777, 0.89], [1.259, 3.777, 1.78], [1.259, 1.259, 1.78], [3.777, 3.777, 1.78], [3.777, 1.259, 1.78], [1.259, 0.0, 2.67], [1.259, 2.518, 2.67], [3.777, 0.0, 2.67], [3.777, 2.518, 2.67], [2.518, 2.518, 3.561], [2.518, 0.0, 3.561], [5.036, 2.518, 3.561], [5.036, 0.0, 3.561], [2.518, 3.772, 4.447], [2.518, 1.265, 4.446], [5.034, 3.768, 4.441], [5.032, 1.268, 4.447], [3.78, 3.764, 5.334], [1.258, 1.267, 5.336], [1.255, 3.766, 5.335], [3.775, 1.266, 5.338], [3.774, 5.027, 6.183], [1.257, 5.032, 6.2], [1.258, 2.519, 6.251], [3.774, 2.521, 6.267], [5.007, 5.031, 7.052], [2.54, 5.028, 7.053], [2.491, 2.521, 7.166], [0.024, 2.519, 7.165], [2.519, 1.2, 7.996], [5.024, 1.199, 8.0], [2.511, 3.834, 8.041], [5.031, 3.836, 8.041], [1.255, 0.827, 8.792], [3.771, 1.178, 8.853], [3.77, 3.879, 8.866], [1.256, 4.226, 8.871], [1.254, 1.39, 10.579], [3.775, 2.53, 10.621], [3.776, 0.027, 10.691], [1.259, 3.816, 11.336], [5.026, 1.288, 12.919], [2.515, 1.288, 12.919], [3.771, 3.791, 12.95], [1.255, 3.815, 14.002], [3.771, 0.037, 15.285], [3.772, 2.551, 15.288], [1.255, 1.297, 15.292], [1.254, 3.812, 16.454], [3.772, 3.814, 17.678], [5.033, 1.292, 17.678], [2.506, 1.293, 17.679], [1.255, 3.811, 18.904], [3.771, 0.036, 20.067], [3.772, 2.55, 20.07], [1.254, 1.296, 20.065], [1.254, 3.81, 21.354]]}, "structure_relaxed_in_r2scan": {"lattice_angstrom": [[5.035, 0.0, 0.0], [0.0, 5.035, 0.0], [-1.253, -2.456, 36.34]], "species": ["Si", "Mo", "Mo", "Mo", "Mo", "Mo", "Si", "C", "C", "C", "C", "C", "C", "C", "C", "C", "C", "C", "C", "C", "C", "C", "C", "C", "C", "C", "C", "C", "C", "C", "C", "C", "C", "C", "C", "C", "C", "C", "C", "C", "C", "C", "C", "C", "C", "C", "C", "C", "C", "C", "C", "C", "C", "C", "C", "C", "C", "C", "C", "C", "C", "C", "C", "C", "C", "C", "C", "C", "C", "C", "C", "C", "C", "C", "C", "C", "C", "C", "C", "C", "C", "C", "C", "C", "C", "C", "C", "C", "C", "C", "C", "C", "C", "C", "C", "Si", "Mo", "Mo", "Mo", "Mo", "Mo", "Si", "Mo", "Mo", "Mo", "Si", "Mo", "Si", "Mo", "Mo", "Mo", "Mo", "Mo", "Si", "Mo"], "cartesian_positions_angstrom": [[5.031, 1.26, -13.891], [3.781, 3.764, -13.864], [1.247, 3.764, -13.864], [2.514, 1.226, -12.327], [5.031, 5.02, -11.624], [5.032, 2.51, -11.568], [2.514, 3.627, -11.511], [5.029, 1.172, -9.752], [2.513, 0.803, -9.772], [5.027, 3.844, -9.75], [2.511, 4.204, -9.707], [3.771, 1.2, -8.94], [1.253, 1.202, -8.944], [3.774, 3.83, -8.907], [1.246, 3.831, -8.908], [3.75, 2.514, -8.069], [1.278, 2.513, -8.068], [3.796, 0.002, -7.954], [1.23, 0.005, -7.957], [5.032, 2.509, -7.166], [2.514, 2.515, -7.154], [2.512, 5.04, -7.099], [5.032, 0.002, -7.084], [0.0, 3.763, -6.231], [2.514, 3.768, -6.236], [5.034, 1.267, -6.226], [2.517, 1.269, -6.231], [3.774, 3.769, -5.346], [1.26, 3.768, -5.344], [1.26, 1.267, -5.338], [3.774, 1.268, -5.337], [3.777, 5.034, -4.453], [1.259, 5.033, -4.45], [1.257, 2.521, -4.445], [3.778, 2.521, -4.447], [2.518, 2.518, -3.561], [2.518, 0.0, -3.561], [0.0, 2.518, -3.561], [0.0, 0.0, -3.561], [2.518, 3.777, -2.67], [2.518, 1.259, -2.67], [0.0, 3.777, -2.67], [0.0, 1.259, -2.67], [3.777, 1.259, -1.78], [3.777, 3.777, -1.78], [1.259, 1.259, -1.78], [1.259, 3.777, -1.78], [3.777, 2.518, -0.89], [3.777, 5.036, -0.89], [1.259, 2.518, -0.89], [1.259, 5.036, -0.89], [0.0, 0.0, 0.0], [0.0, 2.518, 0.0], [2.518, 0.0, 0.0], [2.518, 2.518, 0.0], [0.0, 1.259, 0.89], [0.0, 3.777, 0.89], [2.518, 1.259, 0.89], [2.518, 3.777, 0.89], [1.259, 3.777, 1.78], [1.259, 1.259, 1.78], [3.777, 3.777, 1.78], [3.777, 1.259, 1.78], [1.259, 0.0, 2.67], [1.259, 2.518, 2.67], [3.777, 0.0, 2.67], [3.777, 2.518, 2.67], [2.518, 2.518, 3.561], [2.518, 0.0, 3.561], [5.036, 2.518, 3.561], [5.036, 0.0, 3.561], [2.52, 3.768, 4.449], [2.521, 1.267, 4.454], [5.034, 3.768, 4.454], [5.036, 1.267, 4.454], [3.774, 3.769, 5.342], [1.26, 1.27, 5.344], [1.262, 3.767, 5.338], [3.778, 1.273, 5.348], [3.777, 5.033, 6.199], [1.261, 5.031, 6.206], [1.259, 2.523, 6.262], [3.778, 2.527, 6.283], [5.014, 5.032, 7.067], [2.541, 5.035, 7.068], [2.491, 2.521, 7.177], [0.028, 2.522, 7.178], [2.526, 1.207, 8.021], [5.032, 1.207, 8.018], [2.52, 3.834, 8.052], [5.037, 3.832, 8.053], [1.261, 0.843, 8.825], [3.78, 1.188, 8.865], [3.779, 3.859, 8.866], [1.261, 4.241, 8.882], [1.262, 1.406, 10.628], [3.78, 2.512, 10.684], [3.781, 0.003, 10.736], [1.261, 3.804, 11.44], [5.03, 1.267, 12.978], [2.529, 1.267, 12.978], [3.778, 3.772, 13.005], [1.261, 3.806, 14.069], [3.778, 0.025, 15.349], [3.778, 2.543, 15.355], [1.261, 1.288, 15.353], [1.261, 3.805, 16.501], [3.778, 3.806, 17.727], [5.032, 1.288, 17.727], [2.524, 1.288, 17.727], [1.26, 3.806, 18.952], [3.778, 0.032, 20.099], [3.778, 2.55, 20.105], [1.26, 1.287, 20.1], [1.26, 3.804, 21.384]]}}], "notes_on_the_results": {"notes": ["the search could add or remove atoms at the chemical potentials given, as if from a reservoir, and the interface energy includes what that gained; had the two crystals been their only source, with pure elements left over, the same cells would give 4.53 J/m², or less if those elements reacted in turn"]}, "run_times": ["structure search with the learned potential PET-MAD (115 atoms): 842 s on 16 vCPUs (AMD EPYC).", "r²SCAN relaxation in our DFT code (115 atoms): 170 s on 16 vCPUs (AMD EPYC).", "r²SCAN single point in our DFT code (115 atoms): 163 s on 16 vCPUs (AMD EPYC)."]}